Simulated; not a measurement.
{"formula": "Rb2GeF4", "space_group": "Cmcm", "property": "band gap", "method": {"name": "HSE06, without phonons or spin–orbit coupling, but for the values that name the coupling", "program": "dft", "known_error": "In our tests on 31 oxides and halides of Zn, Cd, Ga, In, Ge, Sn or Sb, HSE06's gap was nearly always narrower than the measured one, by 0.55 eV on average."}, "notes": ["Coordinates of k are in the reciprocal axes of the conventional cell."], "caution": "The crystal's structure or ground state is in some doubt; see the notes after the results.", "structure": {"cell": {"a": 9.053, "b": 11.44, "c": 5.768}, "sites": [["Rb", "8g", 0.2398, 0.1452, 0.25], ["Ge", "4c", 0, 0.4098, 0.25], ["F", "8f", 0, 0.2933, 0.0263], ["F", "8g", 0.227, 0.3904, 0.25]], "relaxed_in": "r²SCAN", "starting_structure": "a calculated one from the Alexandria database"}, "values": {"band_gap_eV": 3.78, "gap_type": "indirect", "valence_top_at": "Γ", "conduction_bottom_at": "zone-boundary point k = (0, 1, 0)", "least_direct_gap_eV": 3.91, "least_direct_gap_at": "zone-boundary point k = (0, 1, 0)", "band_gap_with_spin_orbit_eV": 3.78}, "ground_state": {"method": "r²SCAN", "program": "dft", "energy_above_hull_meV_per_atom": 71, "band_gap_eV": 3.1, "magnetic_order": "none"}, "notes_on_the_results": {"notes": ["Spin–orbit coupling doesn't change the gap in r²SCAN on this structure, and so is taken not to change HSE06's.", "The remaining notes are on the crystal's structure and ground state.", "The crystal's relaxation moved far from the starting structure.", "The crystal's relaxation began in space group P2_1/m with 14 atoms in the primitive cell, and ended within 0.03 Å of the higher symmetry of space group Cmcm."]}, "run_times": {"this_property": ["HSE06 single point (14 atoms, 16 k-points): 14 s on 16 vCPUs (Intel Xeon).", "r²SCAN+SOC single point with band energies (14 atoms, 36 k-points, with a search for the band edges over many further k-points): 13 s on 16 vCPUs (Intel Xeon).", "Together these used 7.2 vCPU-minutes.", "Of these, the runs added for a study of the band edges with spin–orbit coupling (methods run: r²SCAN+SOC) used 3.5 vCPU-minutes.", "A calculation may also rest on runs that weren't added for it."]}}